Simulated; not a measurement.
{"formula": "RbSnBr2F", "space_group": "P2_1/m", "property": "refractive index and optical absorption", "method": {"name": "r²SCAN+rVV10 by independent particles, moved to HSE06's gap, without excitons, local fields, phonons or spin–orbit coupling", "program": "dft", "known_error": "In our tests on 54 crystals with direct gaps over 1.2 eV, it missed the refractive index measured below the gap by 3% on average, while Abbe numbers were about a quarter too high, and absorption near the edge was often only half the measured."}, "notes": ["The onsets share the error of HSE06's gap. In our tests on 31 oxides and halides of Zn, Cd, Ga, In, Ge, Sn or Sb, HSE06's gap was nearly always narrower than the measured one, by 0.55 eV on average.", "Coordinates of k are in the reciprocal axes of the conventional cell.", "The remaining notes are on the crystal's structure and ground state.", "The gap of a halide in r²SCAN+rVV10 is typically 25 to 35% too narrow, by our tests."], "caution": "Some of these results are doubtful; see the notes after them.", "values": {"refractive_index_at_long_wavelengths": 2.02, "electronic_permittivity": 4.08, "refractive_index_at_589_nm": 2.11, "refractive_index_at_589_nm_by_polarisation": {"at 42° from c": 1.9, "at 24° from a": 2.16, "along b": 2.27}, "birefringence_at_long_wavelengths": 0.304, "birefringence_at_589_nm": 0.372, "abbe_number": 15, "onset_of_direct_absorption_at_1_per_μm_eV": 3.64, "onset_above_band_gap_eV": 0.04, "onset_of_direct_absorption_at_10_per_μm_eV": 4.24, "direct_absorption_at_589_nm_per_μm": 0, "efficiency_of_an_ideal_solar_cell_0.5_μm_thick_by_direct_absorption_percent": 0.7}, "structure": {"cell": {"a": 8.213, "b": 4.338, "c": 8.295, "beta": 107.65}, "sites": [["Rb", "2e", 0.1572, 0.25, 0.3663], ["Sn", "2e", 0.6386, 0.25, 0.1679], ["Br", "2e", 0.1424, 0.25, 0.8967], ["Br", "2e", 0.532, 0.25, 0.696], ["F", "2e", 0.8159, 0.25, 0.4033]], "relaxed_in": "r²SCAN+rVV10", "starting_structure": "a guess, made by putting other elements into another crystal's structure, and relaxing or resizing it with learned potentials"}, "ground_state": {"method": "r²SCAN+rVV10", "program": "dft", "energy_above_hull_meV_per_atom": 0, "magnetic_order": "none"}, "notes_on_the_results": {"notes": ["Every transition is moved up by 0.49 eV, which makes the least direct gap 3.61 eV, as in HSE06. That is also its band gap.", "The transition across r²SCAN+rVV10's least direct gap, at the zone-boundary point k = (0.5, 0, −0.5), is allowed: its Kane energy 2|p|²/m is 2.02 eV, as a mean over polarisations.", "Some polarisation reaches 1 per μm at 3.61 eV, and at 4.14 eV all of them do, a spread of 0.54 eV. The first polarisation lies at 32° from c and the last along b, 90° apart.", "Up to 11 eV, the mean ε₂, smoothed by 0.1 eV, has peaks of 7.6 at 4.7 eV, 7.0 at 5.9 eV, 3.9 at 7.9 eV and 3.5 at 9.4 eV.", "Spin–orbit coupling, which is left out, narrows the least direct gap by 0.06 eV, and may move the onsets by as much."]}, "run_times": {"this_property": ["HSE06 single point with band energies (10 atoms, 30 k-points, bands at 7 k-points): 14 s on 16 vCPUs (AMD EPYC).", "r²SCAN+rVV10 single point with independent-particle optics (10 atoms, 60 k-points, 30-point k-mesh for the optics, 95 bands, k·p interpolation between the k-points): 52 s on 4 vCPUs (Intel Xeon).", "r²SCAN+rVV10 single point with independent-particle optics (10 atoms, 60 k-points, 1 k-point for the optics, 22 empty bands): 33 s on 4 vCPUs (Intel Xeon).", "Together these used 9.4 vCPU-minutes."]}}